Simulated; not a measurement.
{"formula": "Pa4AmO10", "space_group": "R-3m", "property": "relaxed structure and formation energy", "method": {"name": "r²SCAN", "program": "dft", "known_error": "On compounds of Pa to Cm in our tests, with or without rVV10, it missed over 50 measured formation enthalpies by 0.07 to 0.08 eV per atom and 147 volumes by 2.2% on average."}, "notes": ["DFT took every step of the relaxation. No distortion of lower symmetry was looked for, except any that an order of spins or orbitals brings, so the crystal may be unstable against one.", "The values with spin–orbit coupling rest on a further run, with no atom moved and the spins started along c. All the others leave it out. With Pa to Cm we haven't tested the coupling's effect on the formation energy against measurement, and it can differ much between functionals and between programs.", "The hull is built from a list of measured and predicted phases of these elements, in the same method. Most of those were relaxed by a learned potential and then loosely by DFT, which in a few left the potential's cell as it was.", "In our tests the cohesive energies of Th to Cm missed by up to 1 eV per atom.", "The density takes Am's mass number as 243.", "The states at the Fermi level are averaged over about 0.1 eV.", "A label such as Pa1 counts that element's sites, in the structure's order.", "Nearly all the compounds of Am from which the hull is built are copies of like elements' compounds, so a missing competing phase is likelier than usual.", "Few compounds of Pa have been made, so a missing competing phase is likelier than usual.", "A partly filled 5f shell has several states in r²SCAN, and a calculation can end in one that is up to 0.1 eV per atom above the lowest, with another gap and another ranking of the magnetic orders. In our tests against measurement, r²SCAN bound trivalent americium too weakly, by about 0.8 eV for each Am atom, and tetravalent by 0.4. So it can make americium divalent where it really isn't.", "r²SCAN can give a metal moments that are too large, or that the real one lacks, and can choose the wrong order."], "caution": "Some of these results are doubtful; see the notes after them.", "values": {"formation_energy_eV_per_atom": -3.819, "energy_above_hull_meV_per_atom": 21, "cohesive_energy_eV_per_atom": 7.57, "band_gap_eV": 0.0, "states_at_fermi_level_per_eV_per_atom": 0.5, "unenhanced_sommerfeld_coefficient_mJ_per_K2_per_mol_of_atoms": 1.17, "density_g_per_cm3": 10.81, "volume_Å3_per_atom": 13.59, "magnetic_order": "ferrimagnetic", "kind_of_order_is_decided_in_this_method": false, "net_moment_μB_per_formula_unit": 5.21, "formation_energy_with_spin_orbit_eV_per_atom": -3.845, "band_gap_with_spin_orbit_eV": 0.0, "states_at_fermi_level_with_spin_orbit_per_eV_per_atom": 0.78, "dimensions_of_bonding": 3, "is_polar": false, "nearest_neighbours_Å": {"Pa–O": 2.14, "Am–O": 2.44}, "neighbours": {"Pa1": "8 O at 2.33 to 2.38 Å [PaO₈ cube]", "Pa2": "8 O at 2.14 to 2.40 Å [PaO₈ cube]", "Am": "8 O (6 at 2.44 and 2 at 2.51 Å) [AmO₈ cube]", "O1": "3 Pa at 2.32 Å and 1 Am at 2.51 Å", "O2, O3 and O5": "4 Pa at 2.33 to 2.40 Å", "O4": "1 Pa at 2.14 Å and 3 Am at 2.44 Å"}, "shortest_distances_of_other_pairs_Å": {"Pa–Am": 3.83, "Pa–Pa": 3.86, "Am–Am": 3.88}, "lowest_mixture_of_other_formulas": [{"formula": "Pa3AmO8", "space_group": "Pm-3m", "share_of_atoms": 0.667, "formation_energy_eV_per_atom": -3.837, "structure_is_by_analogy": true}, {"formula": "Pa9AmO20", "space_group": "P-1", "share_of_atoms": 0.333, "formation_energy_eV_per_atom": -3.844, "structure_is_by_analogy": true}], "energy_above_that_mixture_meV_per_atom": 20}, "structure": {"cell": {"a": 3.876, "c": 47.001}, "sites": [["Pa", "6c", 0, 0, 0.2002], ["Pa", "6c", 0, 0, 0.3996], ["Am", "3a", 0, 0, 0], ["O", "6c", 0, 0, 0.0535], ["O", "6c", 0, 0, 0.1503], ["O", "6c", 0, 0, 0.2496], ["O", "6c", 0, 0, 0.354], ["O", "6c", 0, 0, 0.4507]], "relaxed_in": "r²SCAN", "before_relaxation": {"source": "a guess, made by putting other elements into another crystal's structure, with its cell estimated from like compounds, by learned potentials and a fit to DFT's volumes", "space_group": "R-3m", "cell": {"a": 3.876, "c": 47.194}, "sites": [["Pa", "6c", 0, 0, 0.1998], ["Pa", "6c", 0, 0, 0.4], ["Am", "3a", 0, 0, 0], ["O", "6c", 0, 0, 0.0535], ["O", "6c", 0, 0, 0.15], ["O", "6c", 0, 0, 0.2489], ["O", "6c", 0, 0, 0.3537], ["O", "6c", 0, 0, 0.4506]]}}, "notes_on_the_results": {"notes": ["Through its 8 O, Pa1 shares edges with 12 Pa. Through its 8 O, Pa2 shares edges with 9 Pa and 3 Am. Through its 8 O, Am shares edges with 6 Pa and 6 Am.", "The formation energy is relative to tetragonal Pa, distorted double hcp Am (antiferromagnetic in r²SCAN, unlike the real metal) and O₂ molecules.", "The crystal lies 21 meV per atom above another structure of this formula, one built by analogy in space group I4/m. That structure has a formation energy of −3.840 eV per atom and 13.5 Å³ per atom, and is listed with 15 atoms in its primitive cell. On its own mesh of k-points, that structure's gap is zero in r²SCAN (a full calculation may find another magnetic order, and a gap that differs by about 1 eV).", "The relaxed crystal is itself among the listed phases, one built by analogy with a form of NdPa₄O₁₀.", "The moments on protactinium and americium are the spins alone, without the orbital moment, which opposes the spin and is usually as large or larger. The real moments on protactinium and americium, and their order, may be quite different, or they may vanish.", "Protactinium and americium have no stable isotopes, so this crystal is radioactive.", "The magnetic order is undecided, since the lowest states are too close to rank with confidence.", "r²SCAN puts the filled 5f levels of protactinium and americium too high and the empty ones too low, which can close a gap, and then makes its magnetic order unreliable. Such salts are usually insulators, so the real crystal may well have a gap.", "Spin–orbit coupling's change in the states at the Fermi level is so large that it may come from a sharp peak in the density of states, and is then unreliable."]}, "run_times": {"relaxation_and_ground_state": ["r²SCAN single point, 6 runs (15 atoms, spin-polarised): from 50 s to 1.7 min (both of those: 121 k-points, light settings) on 4 vCPUs (Intel Xeon), summing to 6.8 min.", "r²SCAN single point, 22 runs (spin-polarised): from 17 s (15 atoms, 100 k-points, light settings) to 61 min (60 atoms, 200 k-points) on 16 vCPUs, summing to 2.3 h.", "r²SCAN relaxation, 4 runs (spin-polarised): from 91 s (15 atoms, 200 k-points, 6 steps) to 49 min (60 atoms, 48 k-points, 7 steps) on 16 vCPUs (Intel Xeon), summing to 64 min.", "r²SCAN single point with band energies, 2 runs (15 atoms, 800 k-points, spin-polarised): 43 s (bands at 148 k-points) and 73 s (bands at 18 k-points) on 16 vCPUs.", "r²SCAN single point with density of states (15 atoms, 121 k-points, 968-point k-mesh for the density of states, spin-polarised): 35 s on 16 vCPUs (Intel Xeon).", "r²SCAN+SOC single point with density of states (15 atoms, 121 k-points, 968-point k-mesh for the density of states): 4.8 min on 16 vCPUs (Intel Xeon).", "Together these used 57 vCPU-hours."]}}